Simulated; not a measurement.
{"formula": "HgOsCl6", "space_group": "C2/c", "property": "orbital make-up of the electronic states", "method": {"name": "r²SCAN+rVV10, with Löwdin's projections of the states", "program": "our DFT code", "known_error": "In our tests on 61 crystals, our DFT code and VASP agreed within 0.05 eV on a centre and 1 point on a share nine times in ten, but another choice of orbitals often changes a share by 10 to 60% of itself, and typically moves a centre by 0.1 eV, or by 0.3 for an early metal's d and 0.7 for a metal's p."}, "notes": ["Our DFT code projects the states on free atoms' orbitals, made orthogonal by Löwdin's method, and our own script averages over energy, so counts and shares are approximate.", "A shell's centre is the mean energy of the middle 80% of its filled states, over all its element's atoms, and its marks are the means around their 10% and 90% points. Its count includes its share of the bonds, so a formally empty shell has one too.", "Energies are from the valence-band top, and states are counted down to −12 eV, or −17 for Hg 5d and Cl 3p. A shell may have gaps between its marks, so its centre is a mean and needn't be a level. Weight in a distant band can pull a mark far out, and the centre too.", "The shares of the highest filled and the lowest empty state are means over any states that are degenerate with them. Those within 0.3 eV can differ, since a flatter band nearby can outweigh that state.", "The rest of the states lies in shells that aren't named, such as most elements' outer s, or in no orbital, as between the atoms. Most metals' empty p shells aren't projected on, so their neighbours' counts and shares take in part of that weight.", "These states are calculated without spin–orbit coupling, which would split Hg 5d and Os 5d.", "The remaining notes are on the crystal's structure and ground state.", "Without a U, the gap in r²SCAN+rVV10 of a compound with moments on an open d shell can be several times too narrow.", "With spin–orbit coupling a gap in r²SCAN+rVV10 is usually too narrow, so it needn't be nearer the real one than the gap without.", "The magnetic orders were compared without spin–orbit coupling, which is strong on Os, and can change which is lowest.", "r²SCAN+rVV10 can choose the wrong magnetic order, or give one to a crystal that really has none."], "caution": "The crystal's structure or ground state is in some doubt; see the notes after the results.", "values": {"filled_shells": {"Hg 5d": {"electrons_per_atom": 10.0, "centre_eV": -6.29, "lower_mark_eV": -6.8, "upper_mark_eV": -4.3}, "Os 5d": {"electrons_per_atom": 6.0, "centre_eV": -3.34, "lower_mark_eV": -5.6, "upper_mark_eV": -0.5}, "Cl 3p": {"electrons_per_atom": 5.4, "centre_eV": -3.09, "lower_mark_eV": -5.7, "upper_mark_eV": -1.3}}, "shares_within_0.3_eV_of_the_valence_band_top_percent": {"Os 5d": 64, "Cl 3p": 30, "Hg 5d": 1, "the rest": 5}, "shares_within_0.3_eV_of_the_conduction_band_bottom_percent": {"Os 5d": 66, "Cl 3p": 32, "the rest": 2}, "shares_of_the_highest_filled_state_percent": {"Os 5d": 66, "Cl 3p": 32, "Hg 5d": 1, "the rest": 2}, "shares_of_the_lowest_empty_state_percent": {"Os 5d": 66, "Cl 3p": 31, "the rest": 3}}, "structure": {"cell": {"a": 10.838, "b": 6.03, "c": 13.5, "beta": 109.2}, "sites": [["Hg", "4e", 0, 0.5903, 0.25], ["Os", "4c", 0.25, 0.25, 0], ["Cl", "8f", 0.1485, 0.4097, 0.1058], ["Cl", "8f", 0.0514, 0.0952, 0.8961], ["Cl", "8f", 0.2015, 0.56, 0.8892]], "relaxed_in": "r²SCAN+rVV10", "starting_structure": "a calculated one from the Alexandria database"}, "ground_state": {"method": "r²SCAN+rVV10", "program": "our DFT code", "energy_above_hull_meV_per_atom": 21, "magnetic_order": "antiferromagnetic"}, "notes_on_the_results": {"notes": ["The remaining notes are on the crystal's structure and ground state.", "The crystal's relaxation moved far from the starting structure.", "The ground state's band edges weren't searched for again with spin–orbit coupling, so its gap with that may be too wide.", "By the formula's charges, its Os has four 5d electrons, and in an octahedron spin–orbit coupling usually leaves such an ion with no moment (J = 0). So the real crystal may well have no moments on Os, and no order of them. In our tests K₂OsBr₆ and Ba₂YIrO₆ kept their moments even with the coupling, though both are really non-magnetic (Warzanowski et al., doi:10.1103/PhysRevB.108.125120, 2023; and Hammerath et al., arXiv:1707.06027, 2017)."]}, "run_times": {"this_property": ["Our DFT code, r²SCAN+rVV10 single point with density of states (32 atoms, 45 k-points, 270-point k-mesh for the density of states, spin-polarised): 4.0 min on 16 vCPUs (Intel Xeon)."]}}